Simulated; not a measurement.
{"formula": "MgZnSe2", "space_group": "Pmn2_1", "property": "lattice thermal conductivity", "of": {"temperature_K": 300}, "method": {"name": "the phonons' Boltzmann equation with three-phonon, four-phonon and isotope scattering, and wave-like tunnelling between branches, on forces from r²SCAN+rVV10", "program": "The DFT code, phono3py 4.13 and FourPhonon 1.3, with our own scripts for the force constants", "known_error": "In our test of r²SCAN near 300 K on 44 crystals that are bonded in three dimensions, it lay typically 13% above single crystals' measured values and 50% above polycrystals', and one in ten was off by a factor of 2."}, "notes": ["Mg and Zn are ordered here on sites with like surroundings, over which a real sample may mix them at random. The conductivity is the ordered model's. Scattering by disorder is left out, so the disordered alloy's may be several times lower, above all where it mixes unlike masses.", "The conductivity is a mean over directions, for the perfect lattice as it is at 0 K, whether or not that survives to this temperature.", "The force constants were fitted to the forces in 178 randomly displaced supercells, with Born charges found by perturbation theory with r²SCAN.", "The strongest bonds set the cubic forces' share, which says little of a loosely held atom.", "The carriers' medians are weighted by the heat that each mode carries, and that of the free path needn't be the product of the other two. These medians follow whichever modes still carry the heat, so more scattering can raise them.", "Branches are counted from the lowest at each wavevector.", "The phonons' mesh has 1,155 wavevectors, and a listed mode's share of the heat is that of all its equivalent wavevectors together. The modes nearest Γ also stand for the longer waves that the mesh misses, so their shares, and those of the lowest frequencies, depend on the mesh.", "Tunnelling between branches is in the conductivity, and is left out of the shares of the heat and of the medians.", "The grains' walls are taken to scatter every phonon. The values by axis within one grain have the bulk crystal's tunnelling.", "An element's sites are numbered in the order in which the structure lists them.", "Wavevectors q are in the reciprocal axes of the conventional cell.", "The remaining notes are on the crystal's structure and ground state.", "The gap in r²SCAN+rVV10 is typically 20 to 30% too narrow, by our tests."], "values": {"conductivity_W_per_m_K": 13, "conductivity_by_axis_W_per_m_K": {"a": 14, "b": 12, "c": 12}, "isotopically_pure_conductivity_W_per_m_K": 14, "conductivity_in_100_nm_grains_W_per_m_K": 6.2, "conductivity_by_axis_within_one_100_nm_grain_W_per_m_K": {"a": 7.5, "b": 5.6, "c": 5.7}, "frequency_below_which_heat_is_carried_in_100_nm_grains_cm-1": {"50%": 61, "90%": 115}, "percent_of_heat_by_the_lowest_three_branches_in_100_nm_grains": 52, "lattice_thermal_diffusivity_mm2_per_s": 8.0, "isochoric_heat_capacity_MJ_per_m3_K": 1.6, "heat_carriers": {"median_free_path_nm": 110, "median_speed_km_per_s": 2.2, "median_lifetime_ps": 47, "percent_of_heat_capacity_that_carries_half_the_heat": 1.5}, "frequency_below_which_heat_is_carried_cm-1": {"50%": 43, "90%": 93}, "percent_of_heat_by_frequency_cm-1": {"0 to 20": 12, "20 to 40": 32, "40 to 60": 26, "60 to 80": 13, "80 to 100": 9, "100 to 120": 4, "over 120": 4}, "percent_of_heat_by_branch": {"1": 26, "2": 24, "3": 21, "4": 7, "5": 3, "6": 3, "7 to 24": 16}, "modes_that_carry_the_most_heat": [{"branch": 3, "at": "q = (1/15, 1/7, 1/11)", "equivalent_wavevectors": 8, "frequency_cm-1": 42, "speed_km_per_s": 4.2, "lifetime_ps": 87, "percent_of_heat": 2.5}, {"branch": 3, "at": "q = (0, 1/7, 0)", "equivalent_wavevectors": 2, "frequency_cm-1": 26, "speed_km_per_s": 4.4, "lifetime_ps": 210, "percent_of_heat": 2.4}, {"branch": 3, "at": "q = (1/15, 0, 0)", "equivalent_wavevectors": 2, "frequency_cm-1": 25, "speed_km_per_s": 4.5, "lifetime_ps": 200, "percent_of_heat": 2.2}, {"branch": 3, "at": "q = (0, 0, 1/11)", "equivalent_wavevectors": 2, "frequency_cm-1": 22, "speed_km_per_s": 4.2, "lifetime_ps": 240, "percent_of_heat": 2.1}, {"branch": 3, "at": "q = (0, 1/7, 1/11)", "equivalent_wavevectors": 4, "frequency_cm-1": 38, "speed_km_per_s": 4.7, "lifetime_ps": 100, "percent_of_heat": 2.1}, {"branch": 3, "at": "q = (1/15, 1/7, 0)", "equivalent_wavevectors": 4, "frequency_cm-1": 33, "speed_km_per_s": 4.0, "lifetime_ps": 110, "percent_of_heat": 1.8}, {"branch": 1, "at": "q = (1/15, 1/7, 0)", "equivalent_wavevectors": 4, "frequency_cm-1": 19, "speed_km_per_s": 2.5, "lifetime_ps": 280, "percent_of_heat": 1.6}, {"branch": 2, "at": "q = (1/15, 1/7, 0)", "equivalent_wavevectors": 4, "frequency_cm-1": 20, "speed_km_per_s": 2.4, "lifetime_ps": 260, "percent_of_heat": 1.4}], "heat_capacity_weighted_anharmonic_linewidth_percent_of_frequency": 0.85, "cubic_forces_at_classical_thermal_displacements_percent_of_harmonic": 21, "four_phonon_percent_of_heat_carrying_phonons_scattering": 14, "tunnelling_percent_of_conductivity": 1}, "structure": {"cell": {"a": 4.08, "b": 8.203, "c": 5.783}, "sites": [["Mg", "2a", 0, 0.1315, 0], ["Zn", "2a", 0, 0.6188, 0.004], ["Se", "2a", 0, 0.3832, 0.264], ["Se", "2a", 0, 0.8679, 0.2374]], "relaxed_in": "r²SCAN+rVV10", "starting_structure": "a calculated one from the Alexandria database"}, "ground_state": {"method": "r²SCAN+rVV10", "program": "dft", "energy_above_hull_meV_per_atom": 25, "magnetic_order": "none"}, "notes_on_the_results": {"notes": ["The conductivity would be 18% higher without four-phonon scattering, and 1% lower in the relaxation-time approximation.", "Our own correction for the longest sound waves, which phono3py's mesh samples poorly, gives 11% of the conductivity.", "By the fitted force constants, the lowest optical mode at Γ is 60 cm⁻¹, moving the atoms mostly along a, with 64% of its kinetic energy on Se (44% on Se2 and 20% on Se1), 22% on Zn and 14% on Mg; and the lowest mode of the waves that double the cell, at q = (0, 1/2, 0), is 30 cm⁻¹, moving the atoms mostly along a, with 56% of its kinetic energy on Se (47% on Se1) and 41% on Zn. Under 40 cm⁻¹ the fit can be off by tens of cm⁻¹, and can hide a weak instability.", "A separate calculation of its harmonic spectrum, by frozen waves, found no imaginary mode at its own wavevectors."]}, "run_times": {"this_property": ["Drawing of randomly displaced supercells: 1 s on 4 vCPUs (Intel Xeon).", "r²SCAN+rVV10 single point, 15 runs: from 6 s (32 atoms, 8 k-points) to 24 s (40 atoms, 3×3×3 k-mesh) on 16 vCPUs, summing to 3.2 min.", "r²SCAN+rVV10 single point, 167 runs: from 11 s (24 atoms, 12 k-points) to 2.6 min (24 atoms, 36 k-points) on 4 vCPUs, summing to 90 min.", "r²SCAN DFPT permittivity and Born charges with their ground state (8 atoms, 80 k-points, 350-point k-mesh for the density and further k-points of its own for the field's response): 69 s on 16 vCPUs (Intel Xeon).", "phono3py and FourPhonon, phonon Boltzmann transport with three-phonon scattering and randomly sampled four-phonon processes, after a fit of force constants to given forces (8 atoms, 1,155 three-phonon q-points): 3.3 min on 16 vCPUs (AMD EPYC).", "Together these used 8.1 vCPU-hours."]}}